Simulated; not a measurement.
{"formula": "GeSb2Te4", "space_group": "R-3m", "property": "core-level shift in X-ray photoemission", "of": {"line": "Ge 3d", "reference": "germanium, in space group 227"}, "method": {"name": "r²SCAN without spin–orbit coupling, with a core electron taken out of one atom in a supercell of 112 atoms, and the valence electrons relaxed (ΔSCF). Our own script subtracts the reference crystal's result", "program": "VASP 6.6.1, with our DFT code and pydefect 0.10.1 for a charged supercell's images", "known_error": "In our tests on 31 lines of mostly covalent crystals with a gap and no oxygen or halogen, it missed the measured shifts by 0.3 eV on average, usually too high, and by about 0.9 in diamond, AlN and ZnS, while in ionic oxides most shifts were about 1 eV too high."}, "notes": ["The hole leaves the supercell charged. The screening part includes a correction of +0.03 eV for its periodic images, with the electrons' permittivity of 29.0 to 49.6 that our DFT code gives in r²SCAN.", "Counted from the valence band's top, as the known error's measurements of such crystals are too, a shift tells as much of that top as of the atom's charge. Counted from the Fermi level, as most spectra are, the line would lie higher by up to that top's real distance from the conduction band. The top is r²SCAN's, whose error differs between kinds of state, so a small shift between two crystals with unlike tops may be the functional's.", "If the valence band's top is mainly of the p states of Te, spin–orbit coupling would raise it, and the shift with it, by tenths of an eV.", "The reference is counted from its valence band's top, so the shift is higher than it would be from its Fermi level, by up to its gap. The reference's hole is corrected for its periodic images, and that is subtracted with it.", "A positive shift is a higher binding energy than the reference's. The initial-state part is from the level's depth in the ground state, and the screening part is positive where the hole is screened less well than in the reference. Satellites, vibrations and surfaces are left out.", "The level's depth is from the crystal's own cell, and the screening part from two runs of the supercell with the same settings, with the hole and without. There the hole's atom is a species of its own, and the others may have softer PAW files.", "The reference was calculated at its measured structure.", "The remaining notes are on the crystal's structure and ground state.", "Without spin–orbit coupling, a narrow gap in r²SCAN+rVV10 of a compound of Sb, Te, Hg or Tl can be too wide as well as too narrow.", "With spin–orbit coupling a gap in r²SCAN+rVV10 is usually too narrow, so it needn't be nearer the real one than the gap without."], "structure": {"cell": {"a": 4.26, "c": 41.382}, "sites": [["Ge", "3a", 0, 0, 0], ["Sb", "6c", 0, 0, 0.4224], ["Te", "6c", 0, 0, 0.1302], ["Te", "6c", 0, 0, 0.2928]], "relaxed_in": "r²SCAN+rVV10", "starting_structure": "a calculated one from the Alexandria database"}, "values": {"binding_energy_from_the_valence_band_top_eV": 29.84, "binding_energy_shift_eV": 0.48, "initial_state_part_eV": 0.58, "screening_part_eV": -0.1, "counted_from": "the valence band's top", "reference_counted_from": "the valence band's top"}, "ground_state": {"method": "r²SCAN+rVV10", "program": "our DFT code", "energy_above_hull_meV_per_atom": 8, "magnetic_order": "none"}, "run_times": {"this_property": ["Our DFT code, r²SCAN DFPT permittivity and Born charges with their ground state (7 atoms, 169 k-points, 289-point k-mesh for the density and further k-points of its own for the field's response): 80 s on 16 vCPUs (AMD EPYC).", "Our DFT code, r²SCAN DFPT permittivity and Born charges with their ground state (2 atoms, 9×9×9 k-mesh, further k-points of its own for the field's response): 6 s on 4 vCPUs (AMD EPYC).", "pydefect, image-charge correction, 2 runs: 2 to 3 s each on 4 vCPUs (AMD EPYC).", "Its runs, timed or not, include those on its reference."]}}